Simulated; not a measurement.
{"formula": "Pd3Si", "space_group": "Pnma", "property": "relaxed structure and ground state", "method": {"name": "BLYP", "program": "dft", "in_general": "The crystal is relaxed with density functional theory in a plane-wave PAW code, using BLYP, a GGA functional, with spin. DFT starts from a learned potential's guess (PET-MAD or PET-OMat) where that lies near the starting structure, and from the starting structure too where the guess goes far. A few collinear magnetic orders are tried wherever a moment survives, and the relaxation keeps the starting symmetry unless such an order lowers it. All this is at 0 K, for perfectly ordered crystals, without zero-point energy, spin–orbit coupling, a Hubbard U or long-range dispersion forces."}, "structure": {"cell": {"a": 5.969, "b": 7.742, "c": 5.47}, "sites": [["Pd", "4c", 0.0062, 0.25, 0.1055], ["Pd", "8d", 0.1747, 0.0563, 0.6767], ["Si", "4c", 0.3889, 0.25, 0.971]], "relaxed_in": "BLYP", "starting_structure": "a calculated one from the Materials Project", "before_relaxation": {"space_group": "Pnma", "cell": {"a": 5.823, "b": 7.556, "c": 5.292}, "sites": [["Pd", "4c", 0.0054, 0.25, 0.0965], ["Pd", "8d", 0.1783, 0.0521, 0.6769], ["Si", "4c", 0.394, 0.25, 0.9701]]}}, "values": {"volume_Å3_per_atom": 15.8, "density_g_per_cm3": 9.13, "formation_energy_eV_per_atom": -0.485, "band_gap_eV": 0.0, "magnetic_order": "none"}, "notes_on_the_results": {"notes": ["Relaxed Pd₃Si: space group Pnma, 16 atoms in the primitive cell, 15.80 Å³ per atom, 9.13 g/cm³", "Neighbours: Pd1 has 2 Si at 2.40 and 2.42 Å (125° apart) and 8 Pd at 2.86 to 3.07 Å. Pd2 has 3 Si (1 at 2.41, 1 at 2.54 and 1 at 2.65 Å) and 10 Pd at 2.86 to 3.09 Å. Si has 8 Pd at 2.40 to 2.65 Å. The shortest Si–Si distance is 3.84 Å.", "DFT ends in this structure both from the starting structure and from a learned potential's guess.", "Formation energy: −0.485 eV per atom, from fcc Pd (space group Fm-3m, ferromagnetic in BLYP, unlike the real metal) and Si (space group Fd-3m).", "Magnetism: no moments. No lower state came from starting with parallel spins.", "Band gap (BLYP): none, so it is a metal. Its electrons could fill whole bands, but these overlap the next by at least 0.72 eV. The density of states at the Fermi level, averaged over about 0.1 eV, is 0.26 per eV per atom."]}, "run_times": {"this_calculation": ["BLYP single point, 6 runs (16 atoms): from 9 s (144 k-points, light settings) to 24 s (144 k-points, spin-polarised, light settings) on 4 vCPUs (AMD EPYC), summing to 1.8 min.", "BLYP relaxation, 2 runs (16 atoms): 9 s (160 k-points, 2 steps) and 33 s (180 k-points, 8 steps) on 16 vCPUs.", "BLYP relaxation (16 atoms, 72 k-points, 5 steps): 26 s on 4 vCPUs (AMD EPYC).", "BLYP single point with band energies, 2 runs (16 atoms, 200 k-points): 18 s (bands at 176 k-points) and 24 s (bands at 521 k-points) on 16 vCPUs (AMD EPYC).", "BLYP single point with band energies, 2 runs (16 atoms, 200 k-points): 13 s (bands at 10 k-points) and 16 s (bands at 17 k-points) on 4 vCPUs (AMD EPYC).", "Together these used 33 vCPU-minutes."]}}